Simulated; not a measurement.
{"formula": "Pu3Si2", "space_group": "P2_1/c", "property": "magnetic ground state among collinear orders", "method": {"name": "r²SCAN", "program": "dft", "known_error": "On compounds of Ce, Yb and the actinides in our tests, it told rightly whether a magnet has a net moment or is an antiferromagnet in 29 of 41, and gave moments to 30 of 43 that have no magnetic order."}, "notes": ["The moments are spins alone, and a site's is that within a sphere whose radius is about 0.4 of its atom's shortest bond.", "A label such as Pu2 counts that element's sites, in the structure's order.", "The values with spin–orbit coupling rest on a further run, with no atom moved and the spins started along c. All the others leave it out.", "The polarisation is averaged over about 0.1 eV.", "The crystal's structure is within 0.1 Å of space group P4/mnc.", "A partly filled 5f shell has several states in r²SCAN, and a calculation can end in one that is up to 0.1 eV per atom above the lowest, with another gap and another ranking of the magnetic orders. In our tests, r²SCAN's volumes for metals with moments on plutonium ran from 6% too small to 10% too large. An order of the 5f electrons can distort a crystal far more here than it really does: in our tests it strained a cubic one by 3.5%.", "The moments on plutonium are the spins alone, without the orbital moment, which opposes the spin and is usually as large or larger. The real moments on plutonium, and their order, may be quite different, and in many such metals they vanish. With five 5f electrons plutonium's real moment is about 1 μB at most, and with six it is zero, so a larger spin here doesn't mean a larger real moment.", "DFT can miss strong correlation in the 5f bands of plutonium, so the real states at the Fermi level may be quite different.", "r²SCAN can give a metal moments that are too large, or that the real one lacks, and can choose the wrong order."], "caution": "Some of these results are doubtful; see the notes after them.", "structure": {"cell": {"a": 7.543, "b": 7.534, "c": 11.178, "beta": 132.25}, "sites": [["Pu", "4e", 0.1605, 0.191, 0.4979], ["Pu", "4e", 0.2826, 0.0019, 0.2829], ["Pu", "4e", 0.3114, 0.6621, 0.5018], ["Si", "4e", 0.137, 0.1125, 0.7496], ["Si", "4e", 0.3626, 0.6136, 0.2499]], "relaxed_in": "r²SCAN", "starting_structure": "a calculated one from the Materials Project"}, "values": {"magnetic_order": "ferromagnetic", "kind_of_order_is_decided_in_this_method": true, "net_moment_μB_per_formula_unit": 17.01, "magnetisation_T": 1.69, "site_moments_μB": {"Pu2": 5.17, "Pu3": 4.95, "Pu1": 4.94, "Si2": -0.12, "Si1": -0.11}, "spin_polarisation_at_fermi_level_percent": 88, "with_spin_orbit": {"sizes_of_spin_moments_μB": {"Pu": {"from": 4.73, "to": 4.96}}, "net_spin_moment_μB_per_formula_unit": 16.49}, "without_it_on_the_same_k_points": {"sizes_of_spin_moments_μB": {"Pu": {"from": 4.94, "to": 5.17}}, "net_spin_moment_μB_per_formula_unit": 17.01}, "list_of_orders_from_another_structure_or_filling": [{"order": "parallel spins", "energy_meV_per_magnetic_atom": 0}, {"order": "spins opposed in 1/4 of the Pu–Pu pairs at 3.48 Å, half at 3.79 Å and half at 4.15 Å", "energy_meV_per_magnetic_atom": 16.6}, {"order": "spins opposed in 1/4 of the Pu–Pu pairs at 3.48 Å, all at 3.79 Å and none at 4.15 Å", "energy_meV_per_magnetic_atom": 36}, {"order": "spins opposed in half of the Pu–Pu pairs at 3.48 Å, all at 3.79 Å and all at 4.15 Å", "energy_meV_per_magnetic_atom": 42}, {"order": "spins opposed in all of the Pu–Pu pairs at 3.48 Å, none at 3.79 Å and none at 4.15 Å", "energy_meV_per_magnetic_atom": 211}]}, "ground_state": {"method": "r²SCAN", "program": "dft", "energy_above_hull_meV_per_atom": 43}, "notes_on_the_results": {"notes": ["By their coarse meshes of k-points, the list's energies can be several meV off.", "The runs in the list of orders had another structure, spin state or filling of the orbitals than the ground state, so their energies don't measure the coupling of its spins.", "The crystal's relaxation began in space group P4/mbm with 10 atoms in the primitive cell, and didn't keep that symmetry.", "One compound that might be among its lowest competing phases, Pu₅Si₄ (structure by analogy, space group P4_12_12, with 36 atoms in its primitive cell), went uncalculated, so the energy above the hull may be too low.", "This is the lowest state found from 15 collinear starts. The list's distances and energies, per Pu, are from rougher runs with fewer k-points, on the structure to which parallel spins first relaxed. With the two compared states relaxed and with the full k-points, the best other state lies 12.5 meV per Pu higher. The best other state turns over less often than the simplest orders do, as with two layers up and two down. Against parallel spins, one of the simplest lies at +57 meV per Pu with the full k-points, and any that had only a rougher run may lie lower. The list leaves out further states, from +51 up.", "Parallel spins gain 40 meV per Pu by a distortion that changes the crystal's symmetry, to which an opposed order led, and the comparison allows for that. Much of that gain may come from another filling of the f orbitals, and not from the atoms' moves.", "Spin–orbit coupling takes the ground state's density of states at the Fermi level from 1.07 to 1.34 per eV per atom. So large a change may come from a sharp peak, and is then unreliable."]}}